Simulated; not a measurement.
{"formula": "Au4Ga", "space_group": "Cmmm", "property": "Bader charges", "method": {"name": "r²SCAN, with Bader's analysis of the density", "program": "our DFT code", "known_error": "In our tests on over 100 crystals, our DFT code's and VASP's mean charges of an element differed by 0.01 e in the median, and by about 0.3 e at most, in perchlorates, where our DFT code's match a calculation with all the electrons."}, "notes": ["A Bader charge is not an oxidation state: in a salt it's usually smaller, and in an alloy it also counts how the atoms share the space.", "Our own script averages the atoms' charges, and gives any maximum of the density on a bond between two like atoms of a non-metal or metalloid to those atoms.", "Electrons between the atoms, as in an electride, count as an atom's unless the density has a maximum there.", "The values leave out spin–orbit coupling."], "structure": {"cell": {"a": 3.955, "b": 11.735, "c": 3.969}, "sites": [["Au", "4i", 0, 0.3475, 0], ["Au", "4j", 0, 0.1476, 0.5], ["Ga", "2a", 0, 0, 0]], "relaxed_in": "r²SCAN", "starting_structure": "a calculated one from the Alexandria database"}, "values": {"mean_charges_e": {"Au": -0.21, "Ga": 0.85}, "mean_basin_volumes_Å3": {"Au": 20.0, "Ga": 12.1}}, "ground_state": {"method": "r²SCAN", "program": "our DFT code", "energy_above_hull_meV_per_atom": 23, "magnetic_order": "none"}, "run_times": {"this_property": ["Our DFT code, r²SCAN single point with Bader charges (5 atoms, 972 k-points): 42 s on 4 vCPUs (Intel Xeon)."]}}